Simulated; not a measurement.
{"material": "amorphous SiO₂/largely crystalline HfO₂ with an oxide layer of 75% Ca and 25% Zr", "family": "dipole layers between amorphous silica and largely crystalline hafnia", "design": {"dopant": "Ca", "codopant": "Zr", "share": 25}, "added_cations_1e14_per_cm2": {"Ca": 5.44, "Zr": 1.81}, "method": "Learned potentials made this structure. NEP89 quenched the two films, and PET-MAD relaxed them, and then, with every mass set to 25 u, melted the middle of the stack at 5000 K, held it at 3200 K for 4.5 ps, cooled it to 1400 K in 9 ps and then to 100 K, and relaxed it. r²SCAN at 500 eV (PAW, Γ point, dipole correction) then relaxed it for up to 12 steps, towards 0.12 eV/Å. Atoms tagged 0 stayed where the potentials put them, and those tagged 2 moved as one body. The undoped stacks' and crystalline oxides' values were calculated beforehand in the DFT code, with the same PAW files. A threshold shift is the vacuum step of a blank, which is the same stack with a layer of HfO₂, less this stack's.", "check_against_measurements": "This method missed its check: for six elements, differences between mean shifts were 0.32 V off, where 0.25 was allowed and predicting no change gives 0.44. That supports a large change's direction, and not its size. The other quantities are unchecked. No measured shift was compared for Ca. No measured shift was compared for Zr.", "limits": "There is no silicon channel, gate metal or fixed charge, and the layer was put at the interface by hand. The potentials have no explicit long-range electrostatics. PET-MAD's energies favour large dipoles more than r²SCAN's do, so it probably exaggerates differences between layers. The slab's free faces can set its gap. The melt's height is fixed by an assumed volume for each oxide, which the added thickness mostly repeats.", "note": "This is one small glass. Its step scatters from glass to glass by 0.6 to 1.2 V, depending on the layer, so only the mean of many is a prediction. A state's shares are as the DFT code divides it among the atoms, and another division would give other shares.", "zero_of_the_shifts": "The blank only adds HfO₂ to HfO₂, which should shift nothing, yet its vacuum step lies 0.26 ± 0.05 V from that of the stack with no layer, for an unknown cause. So the zero of these shifts is unsure by about that much, and those from the blank were mostly more negative than the measured ones.", "threshold_shift_of_all_cells_V": {"mean": -0.646, "standard_error": 0.07, "cells": 127, "mean_from_the_stack_with_no_layer": -0.382}, "r2SCAN": {"vacuum_step_hafnia_less_silica_eV": 0.019, "slab_gap_eV": 4.191, "highest_filled_state_shares": {"O": 0.95, "Si": 0.0, "Hf": 0.04, "Ca": 0.0, "Zr": 0.0}, "lowest_empty_state_shares": {"O": 0.66, "Si": 0.26, "Hf": 0.0, "Ca": 0.06, "Zr": 0.01}, "threshold_shift_V": -1.604, "largest_force_left_eV_per_angstrom": 0.105, "dopants": {"Ca": {"effective_coordination_number": 4.48, "oxygen_bond_angstrom": 2.304, "share_of_its_oxygens_on_Si": 0.75, "share_of_its_oxygens_on_Hf": 0.38}, "Zr": {"effective_coordination_number": 5.02, "oxygen_bond_angstrom": 2.075, "share_of_its_oxygens_on_Si": 0.4, "share_of_its_oxygens_on_Hf": 0.5}}, "Si_O_Si_bridges": 40, "oxygens_on_one_Si": 16, "O_O_bonds": 0}, "structure_from_the_learned_potentials": {"cell_angstrom": [10.5, 10.5, 29.0], "elements": "O O Si O O O O Si O O O Si O O O Si O Si Si O O O O O O O Si O Si Si O O O Si O O Si O Si O Si O O O O Si O O Si O Si O O O O Si O O Si O O Si Si O O Si Si O Si Si O O O Hf O Hf O Hf Hf Hf Hf Hf O O O O O Hf O O O O O O O Hf O Hf O Hf O Hf O O Hf O Hf O Hf O O O Hf O O O O Hf O O O O O Hf O Hf Hf O O O Hf O Hf O O O O Hf O Hf O O O O O O O Ca Ca Ca Zr O Zr O Ca O O Ca O Ca O O", "tags": "011101100111100111110100110110010101000001100110000011000111101100001101111222121222221211121211222122211122121111222122121211211211111122222121111111111111111111", "positions_angstrom": [[8.967, 6.445, 8.437], [0.53, 3.354, 16.324], [10.364, 3.914, 14.924], [4.931, 6.85, 9.965], [9.405, 0.626, 8.324], [7.186, 5.016, 11.784], [9.37, 4.714, 10.612], [9.169, 3.607, 6.568], [5.308, 5.463, 5.61], [4.014, 2.618, 16.111], [8.487, 7.181, 13.097], [7.421, 6.629, 12.002], [0.92, 9.336, 11.776], [7.286, 8.563, 8.201], [1.901, 3.538, 7.85], [4.348, 0.851, 12.894], [7.908, 2.732, 10.074], [2.032, 4.277, 9.295], [8.566, 1.261, 9.763], [2.678, 9.556, 9.902], [4.008, 9.13, 7.69], [3.635, 4.72, 9.404], [6.119, 5.39, 8.042], [0.86, 5.498, 9.111], [5.41, 9.294, 10.693], [9.737, 0.926, 10.801], [3.455, 10.267, 8.686], [8.322, 2.824, 12.642], [2.479, 9.387, 11.572], [6.698, 5.622, 6.491], [3.082, 10.198, 5.528], [7.229, 0.345, 9.832], [2.336, 0.606, 7.862], [8.972, 0.404, 16.274], [7.866, 4.524, 6.143], [6.329, 2.222, 14.397], [9.377, 0.523, 6.697], [7.292, 7.122, 6.135], [1.704, 3.716, 6.248], [3.676, 7.601, 5.395], [1.979, 0.696, 6.267], [4.762, 10.208, 13.881], [5.936, 7.304, 12.38], [3.804, 6.419, 7.574], [4.608, 0.813, 9.208], [4.872, 2.926, 14.754], [5.394, 1.233, 11.671], [8.884, 2.026, 6.244], [8.414, 7.812, 9.112], [9.402, 3.874, 8.154], [4.685, 5.792, 8.766], [0.396, 0.261, 6.119], [1.666, 3.267, 10.443], [0.479, 2.8, 13.937], [2.661, 4.949, 5.685], [9.754, 5.168, 9.059], [0.123, 4.007, 5.886], [2.926, 0.365, 12.142], [7.75, 1.668, 13.738], [3.449, 8.127, 11.899], [7.737, 7.385, 10.574], [7.172, 8.71, 6.567], [8.189, 3.798, 11.318], [3.869, 2.257, 13.598], [8.358, 9.813, 6.198], [4.127, 9.036, 6.074], [3.829, 6.07, 5.992], [2.122, 2.226, 5.691], [4.919, 7.851, 11.224], [5.699, 0.345, 10.362], [5.762, 9.239, 5.901], [9.6, 8.724, 9.59], [8.653, 1.339, 17.635], [7.448, 2.998, 18.373], [5.029, 4.535, 14.742], [3.949, 9.388, 22.071], [0.447, 5.506, 23.551], [2.196, 1.551, 23.174], [3.982, 8.333, 18.148], [7.444, 4.144, 22.081], [5.691, 5.764, 19.505], [2.197, 6.803, 23.179], [9.187, 5.554, 21.599], [7.449, 7.952, 23.605], [9.184, 0.303, 21.587], [0.446, 7.949, 23.601], [3.924, 9.616, 19.89], [0.446, 4.14, 22.076], [7.348, 9.651, 19.885], [2.386, 9.806, 17.778], [7.52, 1.683, 19.847], [5.699, 8.273, 21.79], [7.319, 4.389, 19.908], [2.196, 5.553, 21.595], [0.404, 5.438, 14.621], [0.589, 8.669, 17.724], [7.444, 2.699, 23.603], [7.446, 9.39, 22.071], [9.193, 3.027, 21.787], [9.086, 5.824, 19.34], [9.196, 8.273, 21.787], [0.445, 9.389, 22.072], [7.441, 0.257, 23.545], [0.527, 4.525, 19.964], [7.4, 8.406, 18.109], [0.596, 9.709, 19.899], [9.192, 1.553, 23.173], [5.695, 3.027, 21.789], [2.201, 0.516, 19.442], [5.698, 5.556, 21.597], [3.951, 1.64, 19.698], [4.037, 7.188, 16.069], [0.607, 3.31, 18.321], [5.753, 1.951, 18.012], [3.948, 0.254, 23.544], [2.198, 3.024, 21.784], [0.447, 2.697, 23.596], [9.204, 0.376, 19.513], [5.694, 0.304, 21.585], [3.947, 7.948, 23.601], [7.45, 6.975, 19.717], [2.197, 8.274, 21.787], [2.283, 4.63, 17.982], [5.698, 6.803, 23.183], [5.647, 9.612, 17.924], [4.01, 3.062, 18.206], [5.694, 1.55, 23.174], [8.542, 6.664, 17.432], [4.095, 4.349, 19.889], [0.438, 0.256, 23.544], [5.685, 0.481, 19.466], [7.925, 9.638, 16.197], [2.078, 5.979, 19.487], [7.022, 6.968, 15.29], [9.194, 4.096, 18.18], [0.291, 1.69, 19.501], [7.443, 5.507, 23.561], [9.195, 6.804, 23.183], [3.943, 2.696, 23.603], [3.947, 4.14, 22.078], [2.194, 0.301, 21.591], [0.235, 6.969, 19.245], [3.946, 5.506, 23.553], [3.944, 6.929, 19.66], [2.197, 7.329, 17.914], [0.167, 7.594, 16.093], [0.056, 10.49, 16.427], [0.573, 10.181, 9.459], [0.994, 2.036, 12.005], [6.555, 9.086, 14.371], [5.556, 5.962, 16.076], [2.222, 2.016, 17.958], [9.077, 6.459, 15.37], [8.743, 1.474, 15.041], [9.16, 9.256, 11.889], [5.737, 7.101, 17.904], [8.812, 4.431, 15.245], [2.012, 6.132, 15.988], [7.727, 0.183, 13.088], [1.836, 1.537, 15.716], [5.748, 4.516, 17.747], [9.244, 9.201, 18.367]]}, "structure_after_r2SCAN": {"cell_angstrom": [10.5, 10.5, 29.0], "elements": "O O Si O O O O Si O O O Si O O O Si O Si Si O O O O O O O Si O Si Si O O O Si O O Si O Si O Si O O O O Si O O Si O Si O O O O Si O O Si O O Si Si O O Si Si O Si Si O O O Hf O Hf O Hf Hf Hf Hf Hf O O O O O Hf O O O O O O O Hf O Hf O Hf O Hf O O Hf O Hf O Hf O O O Hf O O O O Hf O O O O O Hf O Hf Hf O O O Hf O Hf O O O O Hf O Hf O O O O O O O Ca Ca Ca Zr O Zr O Ca O O Ca O Ca O O", "tags": "011101100111100111110100110110010101000001100110000011000111101100001101111222121222221211121211222122211122121111222122121211211211111122222121111111111111111111", "positions_angstrom": [[8.967, 6.445, 8.437], [0.873, 3.434, 16.064], [10.709, 4.085, 14.713], [4.896, 6.87, 9.961], [9.405, 0.626, 8.324], [7.183, 4.986, 11.709], [9.392, 4.732, 10.589], [9.169, 3.607, 6.568], [5.308, 5.463, 5.61], [4.343, 2.876, 15.864], [8.697, 7.077, 12.866], [7.469, 6.597, 11.933], [0.992, 9.457, 11.803], [7.286, 8.563, 8.201], [1.901, 3.538, 7.85], [4.42, 1.044, 12.823], [7.916, 2.733, 10.005], [2.031, 4.279, 9.294], [8.555, 1.248, 9.73], [2.7, 9.56, 9.911], [4.008, 9.13, 7.69], [3.633, 4.719, 9.392], [6.119, 5.39, 8.042], [0.86, 5.498, 9.111], [5.444, 9.302, 10.7], [9.699, 0.873, 10.778], [3.455, 10.267, 8.686], [8.503, 2.834, 12.503], [2.557, 9.47, 11.59], [6.698, 5.622, 6.491], [3.082, 10.198, 5.528], [7.218, 0.348, 9.722], [2.336, 0.606, 7.862], [9.382, 0.575, 16.006], [7.866, 4.524, 6.143], [6.566, 2.384, 14.26], [9.377, 0.523, 6.697], [7.292, 7.122, 6.135], [1.704, 3.716, 6.248], [3.676, 7.601, 5.395], [1.979, 0.696, 6.267], [4.718, 10.53, 13.985], [5.997, 7.276, 12.363], [3.804, 6.419, 7.574], [4.608, 0.813, 9.208], [5.148, 3.187, 14.502], [5.508, 1.266, 11.614], [8.884, 2.026, 6.244], [8.414, 7.812, 9.112], [9.402, 3.874, 8.154], [4.685, 5.792, 8.766], [0.396, 0.261, 6.119], [1.661, 3.24, 10.403], [0.754, 2.996, 13.685], [2.661, 4.949, 5.685], [9.754, 5.168, 9.059], [0.123, 4.007, 5.886], [3.029, 0.472, 12.08], [7.926, 1.723, 13.602], [3.511, 8.196, 11.946], [7.661, 7.352, 10.493], [7.172, 8.71, 6.567], [8.215, 3.804, 11.237], [4.096, 2.552, 13.368], [8.358, 9.813, 6.198], [4.127, 9.036, 6.074], [3.829, 6.07, 5.992], [2.122, 2.226, 5.691], [4.967, 7.855, 11.236], [5.726, 0.34, 10.323], [5.762, 9.239, 5.901], [9.601, 8.702, 9.629], [9.081, 1.534, 17.336], [7.895, 3.235, 18.068], [5.353, 4.788, 14.457], [4.401, 9.648, 21.737], [0.899, 5.767, 23.217], [2.648, 1.812, 22.84], [4.412, 8.597, 17.828], [7.896, 4.404, 21.747], [6.135, 6.02, 19.189], [2.649, 7.064, 22.845], [9.639, 5.814, 21.265], [7.901, 8.212, 23.271], [9.637, 0.563, 21.254], [0.899, 8.21, 23.267], [4.382, 9.873, 19.543], [0.898, 4.401, 21.742], [7.774, 9.895, 19.54], [2.812, 10.047, 17.445], [7.961, 1.926, 19.531], [6.152, 8.534, 21.456], [7.749, 4.634, 19.578], [2.648, 5.813, 21.261], [0.79, 5.596, 14.449], [1.026, 8.874, 17.396], [7.896, 2.959, 23.269], [7.898, 9.65, 21.737], [9.645, 3.288, 21.453], [9.544, 6.048, 19.037], [9.648, 8.534, 21.453], [0.898, 9.649, 21.738], [7.893, 0.517, 23.211], [0.981, 4.791, 19.641], [7.845, 8.631, 17.819], [1.052, 9.943, 19.564], [9.644, 1.813, 22.839], [6.147, 3.287, 21.455], [2.645, 0.751, 19.128], [6.15, 5.816, 21.263], [4.407, 1.89, 19.392], [4.564, 7.586, 15.684], [1.055, 3.537, 18.028], [6.195, 2.205, 17.685], [4.4, 0.514, 23.21], [2.65, 3.284, 21.45], [0.899, 2.957, 23.262], [9.652, 0.603, 19.193], [6.146, 0.564, 21.251], [4.399, 8.208, 23.267], [7.907, 7.21, 19.413], [2.649, 8.534, 21.453], [2.721, 4.86, 17.623], [6.15, 7.063, 22.85], [6.083, 9.866, 17.533], [4.439, 3.315, 17.916], [6.147, 1.81, 22.84], [8.986, 6.866, 17.137], [4.505, 4.63, 19.563], [0.891, 0.516, 23.21], [6.13, 0.735, 19.124], [8.342, 9.811, 15.954], [2.544, 6.207, 19.13], [7.415, 7.253, 15.067], [9.641, 4.316, 17.899], [0.716, 1.92, 19.194], [7.896, 5.767, 23.227], [9.648, 7.064, 22.849], [4.396, 2.956, 23.269], [4.399, 4.4, 21.744], [2.646, 0.561, 21.257], [0.696, 7.202, 18.875], [4.399, 5.766, 23.219], [4.375, 7.196, 19.334], [2.664, 7.547, 17.522], [0.575, 7.846, 15.73], [0.466, 10.676, 16.103], [0.573, 10.151, 9.469], [0.947, 1.962, 11.902], [6.477, 9.405, 14.63], [5.966, 6.214, 15.786], [2.66, 2.247, 17.69], [9.465, 6.648, 15.113], [9.065, 1.593, 14.763], [9.213, 9.247, 11.945], [6.164, 7.352, 17.607], [9.161, 4.622, 15.017], [2.488, 6.502, 15.521], [7.747, 0.214, 13.046], [2.264, 1.676, 15.484], [6.159, 4.774, 17.427], [9.695, 9.406, 18.073]]}, "run_times": ["melt and quench of 2 cells with the learned potential PET-MAD, 64 runs (162 atoms): 1,955 to 5,903 s each on 4 vCPUs (AMD EPYC, Intel Xeon).", "r²SCAN relaxation, 127 runs (162 atoms): 81 to 926 s each on 16 vCPUs (AMD EPYC, Intel Xeon).", "HSE06 single point, 4 runs (162 atoms): 489 to 983 s each on 16 vCPUs (AMD EPYC, Intel Xeon)."]}